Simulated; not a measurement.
{"formula": "Hf2ZrPd4As4", "space_group": "Pm", "property": "orbital make-up of the electronic states", "method": {"name": "r²SCAN, with Löwdin's projections of the states", "program": "our DFT code", "known_error": "In our tests on 61 crystals, our DFT code and VASP agreed within 0.05 eV on a centre and 1 point on a share nine times in ten, but another choice of orbitals often changes a share by 10 to 60% of itself, and typically moves a centre by 0.1 eV, or by 0.3 for an early metal's d and 0.7 for a metal's p."}, "notes": ["Our DFT code projects the states on free atoms' orbitals, made orthogonal by Löwdin's method, and our own script averages over energy, so counts and shares are approximate.", "A shell's centre is the mean energy of the middle 80% of its filled states, over all its element's atoms, and its marks are the means around their 10% and 90% points. Its count includes its share of the bonds, so a formally empty shell has one too.", "Energies are from the Fermi level, and states are counted down to −12 eV, or −17 for Hf 5d, Zr 4d, As 4s and As 4p. A shell may have gaps between its marks, so its centre is a mean and needn't be a level. Weight in a distant band can pull a mark far out, and the centre too.", "Densities of states are of both spins, and are converged to about 5%, except beside narrow peaks and in dips. Those at the Fermi level are averaged over about 0.1 eV, so beside a steep edge they take in its tail.", "The rest of the states lies in shells that aren't named, such as most elements' outer s, or in no orbital, as between the atoms. Most metals' empty p shells aren't projected on, so their neighbours' counts and shares take in part of that weight.", "These states are calculated without spin–orbit coupling, which would split Hf 5d."], "values": {"filled_shells": {"Hf 5d": {"electrons_per_atom": 3.0, "centre_eV": -3.18, "lower_mark_eV": null, "upper_mark_eV": -0.8}, "Zr 4d": {"electrons_per_atom": 3.1, "centre_eV": -3.01, "lower_mark_eV": -7.6, "upper_mark_eV": -0.8}, "Pd 4d": {"electrons_per_atom": 9.2, "centre_eV": -3.72, "lower_mark_eV": -5.6, "upper_mark_eV": -1.7}, "As 4s": {"electrons_per_atom": 1.5, "centre_eV": -12.06, "lower_mark_eV": -13.0, "upper_mark_eV": -7.2}, "As 4p": {"electrons_per_atom": 3.7, "centre_eV": -4.15, "lower_mark_eV": -6.4, "upper_mark_eV": -1.2}}, "states_at_the_fermi_level_per_eV_per_atom": 0.087, "mean_states_per_eV_per_atom_in_ranges_from_the_fermi_level": {"−1.5 to 0 eV": 0.47, "−0.3 to 0 eV": 0.11, "0 to 0.3 eV": 0.13, "0 to 1.5 eV": 0.44}, "shares_at_the_fermi_level_percent": {"Hf 5d": 27, "As 4p": 24, "Pd 4d": 24, "Zr 4d": 19, "As 4s": 2, "the rest": 5}, "states_at_the_fermi_level_per_eV_per_atom_of_its_element": {"Hf 5d": 0.13, "Zr 4d": 0.18, "Pd 4d": 0.057, "As 4s": 0.004, "As 4p": 0.057}}, "structure": {"cell": {"a": 6.609, "b": 3.902, "c": 7.694, "beta": 90.54}, "sites": [["Hf", "1a", 0, 0, 0], ["Hf", "1b", 0.424, 0.5, 0.4897], ["Zr", "1a", 0.5046, 0, 0.8686], ["Pd", "1a", 0.1085, 0, 0.6179], ["Pd", "1a", 0.5915, 0, 0.2443], ["Pd", "1b", 0.3224, 0.5, 0.1219], ["Pd", "1b", 0.8154, 0.5, 0.7407], ["As", "1a", 0.1838, 0, 0.3047], ["As", "1a", 0.7062, 0, 0.5543], ["As", "1b", 0.215, 0.5, 0.8065], ["As", "1b", 0.7301, 0.5, 0.0639]], "relaxed_in": "r²SCAN", "starting_structure": "a calculated one from the Open Quantum Materials Database"}, "ground_state": {"method": "r²SCAN", "program": "our DFT code", "energy_above_hull_meV_per_atom": 0, "magnetic_order": "none"}, "notes_on_the_results": {"notes": ["Part of Hf 5d lies far down, among the s bands, which pull its lower mark down to −8.4 eV, so that isn't given as a value.", "Within 1.5 eV of the Fermi level the density of states, per eV and atom and averaged over about 0.1 eV, is highest (0.77) at −0.85 eV. Within 1.5 eV of the Fermi level it is lowest (0.081) at −0.05 eV."]}, "run_times": {"this_property": ["Our DFT code, r²SCAN single point with density of states (11 atoms, 270 k-points, 1,530-point k-mesh for the density of states): 1.8 min on 16 vCPUs (AMD EPYC)."]}}